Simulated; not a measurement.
{"formula": "CaAg", "space_group": "Cmcm", "property": "surface energy and work function", "of": {"face": "(0 1 0)", "termination": "Ca, with Ag at 0.77 Å beneath it as cut"}, "method": {"name": "r²SCAN on a slab", "program": "dft", "known_error": "In our r²SCAN tests, work functions were 0.2 eV too low on average and up to 0.7 (37 faces of 16 crystals), and five elements' mean surface energies within 21% of measurement; compounds' are untested."}, "notes": ["The surface stress is rough: in our test on one face of a metal, it went from 0.8 to 1.9 N/m with the mesh and the thickness.", "The cut breaks 21.1 Ca–Ca (3.94 Å) and 10.5 Ca–Ag (3.22 Å) bonds per nm², for the two new faces together.", "The slab is bare and stoichiometric. A learned potential (PET-OMat) chose its cut and starting positions, from which r²SCAN relaxed it. A reconstruction may have been missed, and no other thickness was tried."], "structure": {"cell": {"a": 4.103, "b": 11.287, "c": 4.63}, "sites": [["Ca", "4c", 0, 0.1416, 0.25], ["Ag", "4c", 0, 0.4267, 0.25]], "relaxed_in": "r²SCAN", "starting_structure": "a measured one from the Crystallography Open Database", "slab": {"atoms": 12, "thickness_A": 16.9, "surface_cell": {"a": 4.1, "b": 4.63, "gamma": 90.0}}}, "values": {"surface_energy_J_per_m2": 0.55, "work_function_eV": 2.65, "tensile_surface_stress_averaged_over_directions_N_per_m": 0.5, "outer_atoms_move_out_from_slab_middle_A": {"Ca": -0.05}}, "ground_state": {"method": "r²SCAN", "program": "dft", "energy_above_hull_meV_per_atom": 0, "magnetic_order": "none"}, "run_times": {"this_property": ["The learned potential PET-OMat, first guess at the structure, which DFT may not use (4 atoms): 8 s on 4 vCPUs (AMD EPYC).", "The learned potential PET-OMat, screening and relaxations of candidate slabs, 3 runs (at most 112 atoms): from 18 s (1 face) to 65 s (12 faces) on 16 vCPUs (Intel Xeon), summing to 1.7 min.", "r²SCAN relaxation in a fixed cell, 4 runs (cell with vacuum): from 10 s (12 atoms, 81 k-points, 3 steps) to 20 s (16 atoms, 48 k-points, 4 steps) on 16 vCPUs (AMD EPYC), summing to 59 s.", "r²SCAN single point, 4 runs (cell with vacuum): from 15 s (12 atoms, 168 k-points) to 18 s (12 atoms, 196 k-points) on 16 vCPUs (AMD EPYC), summing to 66 s.", "r²SCAN single point, 3 runs (4 atoms): from 24 s (14×14×14 k-mesh) to 42 s (2,016 k-points) on 4 vCPUs (AMD EPYC), summing to 91 s.", "Together these used 67 vCPU-minutes.", "These runs were for 4 cuts of its faces together."]}}